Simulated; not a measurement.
{"formula": "TaN", "space_group": "Fm-3m", "property": "dilute substitutional solute", "of": {"solute": "Y", "on_the_site_of": "Ta"}, "method": {"name": "r²SCAN supercell, relaxed in a fixed cell and corrected for its strain", "program": "dft", "known_error": "In pure non-magnetic metals, plain r²SCAN missed 22 measured heats of solution by 0.13 eV on average and up to 0.5, 32 changes of volume by 0.6 Å³ and up to 3.8, with transition metals' the worst, and 18 bindings with a vacancy by 0.07 eV and up to 0.2, and all three heats at saturation were 0.3 to 0.7 eV too high; no compound was checked."}, "notes": ["One atom of Y took the place of one of Ta in a supercell of 54 atoms that repeats every 9.3 Å, and the atoms were relaxed in the fixed cell.", "No site between the atoms was calculated. Each relaxation kept its starting symmetry, so a lower form with less would have been missed. Zero-point motion and the entropy of vibrations are left out.", "The values leave out spin–orbit coupling."], "caution": "Some of these results are doubtful; see the notes after them.", "values": {"replaces": "Ta", "heat_of_solution_from_its_element_eV": -3.18, "chemical_potential_of_the_replaced_atom_for_that_heat_from_its_element_eV": -0.6, "heat_of_solution_at_saturation_eV": -1.01, "change_of_volume_Å3_per_solute_atom": 10.4, "strongest_binding_with_a_neighbouring_vacancy_that_is_not_rare_at_that_chemical_potential_eV": null}, "structure": {"cell": {"a": 4.396}, "sites": [["Ta", "4a", 0, 0, 0], ["N", "4b", 0.5, 0.5, 0.5]], "relaxed_in": "r²SCAN", "starting_structure": "a calculated one from the Materials Project"}, "ground_state": {"method": "r²SCAN", "program": "dft", "energy_above_hull_meV_per_atom": 397, "magnetic_order": "none"}, "notes_on_the_results": {"notes": ["With a vacancy of N at 2.20 Å, a check fails. The crystal itself has a lower form, into which the defect lets it relax. With the atom put back, the supercell of 54 atoms relaxes to 41 meV per atom under the crystal, or 2.20 eV in all. There N has moved furthest, by 0.30 Å, and to within 0.1 Å the space group is I4mm. So any figure below for the binding energy is only as calculated, and doesn't count as a value.", "Its heat of solution on Ta is −3.18 eV, counted from hcp Y (space group P6_3/mmc, ferromagnetic in r²SCAN, unlike the real metal; the moments lower it by about 40 meV per atom), so dissolving it gives off heat. That is for the growth of the host that favours the solute most, with a chemical potential, counted from the element at 0 K, of −0.60 eV for Ta, in equilibrium with solid Ta₅N₆ from the Materials Project. At saturation the heat on Ta is −1.01 eV, with chemical potentials, counted from the elements at 0 K, of −2.17 eV for Y and −0.60 eV for Ta, in equilibrium with solid Ta₂N from the Materials Project and solid YTa₂N₄ from OQMD. That heat depends on how stable solid YTa₂N₄ really is, for which only a predicted structure was used. With little or no cost even then, it may dissolve far beyond the dilute limit, or form a compound that isn't listed. The other elements' sites weren't calculated, and may be cheaper. The host lies 289 meV per atom above its competing phases, which set the chemical potentials. Its own atoms' are on average that much higher, and one element's may be several times that, which would shift the heats.", "Relaxing moves the nearest atoms: 6 N by 0.15 Å outwards on average. By the cell's stress and the host's bulk modulus, each atom of Y would swell the crystal by 10.4 Å³, or 98% of a mean atom's volume. For the fixed cell's strain, 0.13 eV has been taken off its energy there. For so large a misfit, larger cells changed the heats by up to 0.2 eV in our tests. No moment was put on the solute.", "Its binding energy with a vacancy of N at 2.20 Å is −3.54 eV, so they repel. There the Y, which is on Ta, moves 0.03 Å towards the empty site. With other neighbours it is −1.75 eV for Ta at 3.11 Å. Each is counted from the solute and the vacancy in cells of their own, with every cell corrected for its strain. A lone vacancy takes −2.79 eV on N and −2.47 eV on Ta, in the growth for which the heat of solution is given. A kind that takes over 0.3 eV more than the cheapest is rare, and its binding doesn't count.", "With a vacancy of Ta at 3.11 Å, a check fails. The crystal itself has a lower form, into which the defect lets it relax. With the atom put back, the supercell of 54 atoms relaxes to 45 meV per atom under the crystal, or 2.43 eV in all. There Ta has moved furthest, by 0.28 Å, and to within 0.1 Å the space group is Imm2. The electrons or holes that it frees crowd the bands of so small a supercell, which can make its energy far too high. That bears on no value, but does on any figure above for that site or pair.", "The remaining notes are on the crystal's structure and ground state.", "The crystal lies 397 meV per atom above another structure of this formula, a measured one (COD 2106407) in space group P-62m."]}, "run_times": {"this_property": ["Choice of a supercell: 3 s on 16 vCPUs (Intel Xeon).", "r²SCAN single point, 4 runs: from 3 s (2 atoms, 21×21×21 k-mesh) to 43 s (54 atoms, 7×7×7 k-mesh) on 4 vCPUs, summing to 55 s.", "r²SCAN single point, 13 runs: from 12 s (53 atoms, 3×3×3 k-mesh, spin-polarised) to 2.0 min (54 atoms, 7×7×7 k-mesh) on 16 vCPUs (AMD EPYC), summing to 10 min.", "r²SCAN relaxation in a fixed cell, 10 runs (3×3×3 k-mesh): from 11 s (54 atoms, 5 steps) to 97 s (54 atoms, 17 steps) on 16 vCPUs, summing to 6.2 min.", "Together these used 4.5 vCPU-hours.", "Its runs, timed or not, include those on the perfect crystal, but not any shared ones behind its elements' energies and its competing phases."]}}